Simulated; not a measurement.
{"formula": "GdYO2Cl2", "space_group": "P4mm", "property": "magnetic ground state among collinear orders", "method": {"name": "r²SCAN", "program": "dft", "known_error": "On compounds whose moments are Gd's in our tests, it told rightly whether a magnet has a net moment or is an antiferromagnet in 74 of 88, and gave a net moment to 14 of the 68 antiferromagnets. Its competing phases and elements may have used any of our builds. Put on one zero, their energies agreed within 0.13 meV per atom in nine of ten, but about one magnetic run in fifty ended in another state."}, "notes": ["The moments are spins alone, and a site's is that within a sphere whose radius is about 0.4 of its atom's shortest bond.", "The gap in r²SCAN is typically 20 to 30% too narrow, by our tests."], "caution": "Some of these results are doubtful; see the notes after them.", "structure": {"cell": {"a": 3.913, "c": 6.735}, "sites": [["Gd", "1a", 0, 0, 0], ["Y", "1b", 0.5, 0.5, 0.3363], ["O", "2c", 0.5, 0, 0.1728], ["Cl", "1a", 0, 0, 0.5397], ["Cl", "1b", 0.5, 0.5, 0.8002]], "relaxed_in": "r²SCAN", "starting_structure": "a calculated one from the Open Quantum Materials Database"}, "values": {"magnetic_order": "antiferromagnetic", "kind_of_order_is_decided_in_this_method": true, "net_moment_μB_per_formula_unit": 0.0, "site_moments_μB": {"Gd": [6.85, -6.85]}, "list_of_orders": [{"order": "the ground state's order (spins opposed in all of the Gd–Gd pairs at 3.91 Å and none at 6.74 Å)", "energy_meV_per_magnetic_atom": -1.3}, {"order": "spins opposed in all of the Gd–Gd pairs at 3.91 Å and all at 6.74 Å", "energy_meV_per_magnetic_atom": -1.2}, {"order": "spins opposed in half of the Gd–Gd pairs at 3.91 Å and none at 6.74 Å", "energy_meV_per_magnetic_atom": -0.6}, {"order": "spins opposed in half of the Gd–Gd pairs at 3.91 Å and all at 6.74 Å", "energy_meV_per_magnetic_atom": -0.6}, {"order": "parallel spins", "energy_meV_per_magnetic_atom": 0}]}, "ground_state": {"method": "r²SCAN", "program": "dft", "energy_above_hull_meV_per_atom": 10}, "notes_on_the_results": {"notes": ["By their coarse meshes of k-points, the list's energies can be several meV off.", "Spins are opposed in all of the Gd–Gd pairs at 3.91 Å and in none at 5.53 Å. The spins form alternating (110) layers, 2.8 Å apart.", "This is the lowest state found from six collinear starts. The list's distances and energies, per Gd, are from rougher runs with fewer k-points, on the structure relaxed from parallel spins. With the full k-points, and relaxed only where that promised a gain, this state lies 1.2 meV per Gd below parallel spins. Relaxing this order promised next to no gain, so its structure is the one to which the parallel start relaxed. The list leaves out further states, from 0.0 up."]}}